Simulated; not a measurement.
{"formula": "CrN", "space_group": "Pmmn", "property": "the optical frequencies, with the atoms that move in each", "method": {"name": "lattice dynamics at Γ, starting from the crystal as relaxed in optB86b-vdW", "program": "VASP 6.6.1", "run_in": "optB86b-vdW", "as_run": ["VASP calculated the vibrations at Γ from displacements in optB86b-vdW, for the relaxed crystal, in its magnetic order."], "in_general": "The harmonic frequencies at the zone centre of the primitive cell are calculated in the ground state's own method and magnetic order, for a metal or an insulator. They leave out the longitudinal shift, anharmonicity and the rest of the zone, so they can't show that a crystal is stable. Against 15 or more crystals' measurements, r²SCAN's and HSE06's highest frequency was typically 2 or 3% off, more if soft. Our DFT code gives the force constants, or VASP the forces on displaced atoms, from which our own scripts take them. The scripts impose the crystal's symmetry and the acoustic sum rule, and find the modes."}, "notes": ["VASP calculated the vibrations at Γ from displacements in optB86b-vdW, for the relaxed crystal, in its magnetic order."], "structure": {"origin_choice": 2, "cell": {"a": 2.983, "b": 4.06, "c": 2.837}, "sites": [["Cr", "2a", 0.25, 0.25, 0.2033], ["N", "2b", 0.25, 0.75, 0.2875]], "relaxed_in": "optB86b-vdW", "starting_structure": "a measured one from the Crystallography Open Database"}, "values": {"lowest_optical_vibration_at_Γ_in_cm⁻¹": 215, "highest_vibration_at_Γ_without_the_longitudinal_shift_in_cm⁻¹": 545}, "notes_on_the_results": {"notes": ["Optical vibrations at Γ in cm⁻¹, each with the element that has the largest share of its kinetic energy: 215 (93% Cr), 219 (99% Cr), 221 (79% N), 246 (97% Cr), 370 (79% N), 382 (99% N), 449 (79% N), 479 (93% N), 545 (97% N).", "Each element's frequency in cm⁻¹, if one of its atoms moved in every primitive cell, all in step, with the other atoms held, as a root mean square over sites and directions: Cr 208 and N 399. That leaves out the forces between an atom and its own copies, the nearest 2.8 Å away, so an atom that moved alone could be far faster. The root mean square of all the frequencies at Γ, with the three acoustic ones as zero, is 318 cm⁻¹."]}, "run_times": {"this_calculation": ["VASP, optB86b-vdW forces in one displaced cell for Γ phonons, 6 runs (8 atoms, 1,274 k-points, spin-polarised): 4.2 to 24 min each on 16 vCPUs, summing to 66 min."]}}